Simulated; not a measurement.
{"formula": "TlBaUBr6", "space_group": "P-31c", "property": "band gap", "method": {"name": "HSE06, without phonons or spin–orbit coupling", "program": "dft", "known_error": "We have no test on such magnets, and in our tests on four magnetic dioxides of actinides HSE06 missed the measured gap by 0.3 eV on average."}, "notes": ["Spin–orbit coupling, which is left out, may narrow this gap.", "In our tests on 202 insulators with thallium, it took 0.15 eV off the gap in the median, and up to 1.0.", "Coordinates of k are in the reciprocal axes of the conventional cell.", "The remaining notes are on the crystal's structure and ground state.", "The ground state's moments on uranium are the spins alone, without the orbital moments that spin–orbit coupling brings. The real moments on uranium, and their order, may be quite different, or they may vanish.", "r²SCAN+U can choose the wrong magnetic order, or give one to a crystal that really has none."], "caution": "The crystal's structure or ground state is in some doubt; see the notes after the results.", "structure": {"cell": {"a": 8.076, "c": 13.398}, "sites": [["Tl", "2b", 0, 0, 0], ["Ba", "2c", "1/3", "2/3", 0.25], ["U", "2d", "2/3", "1/3", 0.25], ["Br", "12i", 0.0282, 0.3719, 0.627]], "relaxed_in": "r²SCAN+U (U = 1 eV on uranium)", "starting_structure": "a calculated one from the Alexandria database"}, "values": {"band_gap_eV": 2.96, "gap_type": "direct", "valence_top_at": "M", "conduction_bottom_at": "M", "least_direct_gap_eV": 2.96, "band_gap_with_spin_orbit_eV": null, "sizes_of_the_largest_moments_within_atomic_spheres_μB": {"U": 2.79}}, "ground_state": {"method": "r²SCAN+U", "program": "dft", "energy_above_hull_meV_per_atom": 64, "band_gap_eV": 2.38, "band_gap_with_spin_orbit_eV": 1.85, "magnetic_order": "ferromagnetic", "kind_of_order_is_decided_in_this_method": false}, "notes_on_the_results": {"notes": ["Both edges belong to the majority spin.", "The valence bands are as high at a point near k = (0.21, 0, 0), to within 0.01 eV.", "HSE06 with spin–orbit coupling isn't set up here for magnets. The change that the coupling makes in r²SCAN+U would leave a gap of 2.43 eV, but what it does to this partly filled shell there needn't hold in HSE06.", "The remaining notes are on the crystal's structure and ground state.", "The magnetic order is undecided, since the lowest states are too close to rank with confidence. The spins lie 8.1 Å or more apart and hardly couple, so they would be paramagnetic at all but the lowest temperatures.", "The gap depends on the order: in r²SCAN+U and on the same k-points, another state, with opposed spins and no net moment, has a gap that is 0.09 eV wider."]}, "run_times": {"this_property": ["HSE06 single point with band energies (18 atoms, 12 k-points, bands at 3 k-points, spin-polarised): 5.1 min on 16 vCPUs (AMD EPYC).", "HSE06 single point with band energies (18 atoms, 12 k-points, bands at 3 k-points, spin-polarised): 6.0 min on 32 vCPUs (Intel Xeon).", "PBEsol+U single point, 4 runs (18 atoms, 2×2×2 k-mesh, spin-polarised): 17 s to 8.8 min each on 4 vCPUs (Intel Xeon), summing to 17 min.", "PBEsol+U single point (18 atoms, 2×2×2 k-mesh, spin-polarised): 27 s on 16 vCPUs (AMD EPYC).", "PBEsol+U search for the lowest filling of the orbitals (18 atoms, 2×2×2 k-mesh, spin-polarised, light settings): 13 min on 4 vCPUs (Intel Xeon).", "Together these used 6.7 vCPU-hours."]}}